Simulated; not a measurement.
{"formula": "MnSiO3", "space_group": "P2_1/c", "property": "thermal expansion", "method": {"name": "the quasi-harmonic approximation to first order (Grüneisen's relation), by finite displacements in r²SCAN+U", "program": "The DFT code for the forces and stresses, with our own scripts for the phonons and their sums", "known_error": "In our test of r²SCAN on 31 insulators without moments, mostly simple and all bonded in three dimensions, the mean coefficient near 300 K was typically 9% from the measured one, and nine in ten were within 20%, while the seven whose axes were compared, all uniaxial, were typically 1 × 10⁻⁶/K off along an axis and 4 at worst, which a crystal that expands more may exceed."}, "notes": ["The phonons are frozen waves at 2 special wavevectors, in supercells of up to 80 atoms, with the crystal pulled and pushed by up to 0.8%.", "The modes and the stiffness are kept as at 0 K, so above 300 K a real crystal's coefficient usually rises further than these do.", "The full quasi-harmonic approximation, which lets the crystal soften as it swells and here, as a simplification, takes each frequency as a straight line in the strain, tends to overshoot in insulators.", "The listed modes are at the volume of 0 K, and their Grüneisen parameters are for pressure from all sides. A single mode's is less sure than a group's, above all at a low frequency.", "Left out are defects, melting and other changes of phase, and any anharmonicity beyond the modes' shift with strain.", "The spins are held in their order of 0 K at every temperature, so the change of volume as that order is lost, as in Invar, is left out too, as is their heat capacity.", "Heat's excitation of an ion's low-lying d or f levels isn't calculated, so where such levels are unequally filled the axes can be far off.", "A mean coefficient is over the directions, and at one temperature unless a range is named. The bulk moduli are Reuss's bound. Those at 0 and 300 K are the static lattice's at those temperatures' volumes, so they have only the softening that comes from swelling. The modes are grouped by frequency, and their Grüneisen parameters are weighted by heat capacity. Those, the thermal pressures and any compliances are at the volume of 0 K with zero-point motion, and the mean coefficient is the thermal pressure over three times the modulus there.", "Wavevectors q are in the reciprocal axes of the conventional cell.", "The remaining notes are on the crystal's structure and ground state.", "The measured crystal that matches it was made under high pressure, and may be only metastable at normal pressure.", "In our tests on oxides of divalent Mn or Ni, the gap in r²SCAN with a U was mostly too narrow, by up to 1.8 eV.", "r²SCAN+U can choose the wrong magnetic order, or give one to a crystal that really has none."], "caution": "Some of these results are doubtful; see the notes after them.", "structure": {"cell": {"a": 9.616, "b": 9.234, "c": 5.318, "beta": 102.89}, "sites": [["Mn", "4e", 0.2481, 0.0122, 0.4797], ["Mn", "4e", 0.249, 0.649, 0.4836], ["Si", "4e", 0.0505, 0.1653, 0.8004], ["Si", "4e", 0.4552, 0.1628, 0.2414], ["O", "4e", 0.1013, 0.213, 0.1081], ["O", "4e", 0.1225, 0.6593, 0.77], ["O", "4e", 0.1297, 0.0182, 0.7548], ["O", "4e", 0.3722, 0.6615, 0.1945], ["O", "4e", 0.3801, 0.0071, 0.2187], ["O", "4e", 0.3968, 0.2404, 0.4792]], "relaxed_in": "r²SCAN+U (U = 1.7 eV on Mn)", "starting_structure": "a measured one from the Crystallography Open Database"}, "values": {"mean_linear_expansion_at_300_K_1e-6_per_K": 9.0, "expansion_by_axis_at_300_K_1e-6_per_K": {"a": 3.3, "b": 11.1, "c": 9.4}, "principal_expansions_at_300_K_1e-6_per_K": [0.1, 11.1, 15.8], "mean_linear_expansion_by_temperature_1e-6_per_K": {"100 K": 5.2, "200 K": 7.9, "300 K": 9.0, "400 K": 9.6, "500 K": 10.0, "700 K": 10.4, "1000 K": 10.6, "1300 K": null}, "mean_linear_expansion_from_300_to_1000_K_1e-6_per_K": 10.1, "fully_quasi_harmonic_expansion_at_300_K_1e-6_per_K": 9.4, "mean_gruneisen_parameter_at_300_K": 0.74, "mean_frequency_by_third_of_the_modes_cm-1": {"lowest": 159, "middle": 372, "highest": 820}, "gruneisen_parameter_by_third_of_the_modes": {"lowest": 1.2, "middle": 0.4, "highest": 0.3}, "part_of_mean_expansion_by_third_of_the_modes_1e-6_per_K": {"lowest": 6.6, "middle": 1.8, "highest": 0.5}, "thermal_pressure_at_300_K_MPa_per_K": 1.8, "zero_point_swelling_percent_of_volume": 0.68, "volume_at_300_K_Å3_per_atom": 11.65, "density_at_300_K_g_per_cm3": 3.74, "static_bulk_modulus_GPa": 69, "bulk_modulus_at_0_K_GPa": 67, "bulk_modulus_at_300_K_GPa": 66, "heat_capacity_at_constant_pressure_at_300_K_J_per_K_mol_atoms": 17.2, "specific_heat_at_300_K_J_per_g_K": 0.656, "calculated_wavevectors": [{"at": "q = (0, 1/2, 0)", "percent_of_zone": 50.0, "modes_as_cm-1_and_gruneisen_parameter": [[54, 0.8], [54, 0.8], [68, 1.1], [68, 1.1], [88, 2.6], [88, 2.6], [96, 3.1], [96, 3.1], [100, 2.2], [100, 2.2], [115, 1.4], [115, 1.4], [120, 1.9], [120, 1.9], [128, 0.7], [128, 0.7], [135, 0.4], [135, 0.4], [143, 1.5], [143, 1.5], [145, 0.6], [145, 0.6], [155, 0.6], [155, 0.6], [169, 1.6], [169, 1.6], [183, 0.72], [183, 0.72], [186, 1.54], [186, 1.54], [209, 1.2], [209, 1.2], [225, 0.58], [225, 0.58], [232, 1.97], [232, 1.97], [242, 0.54], [242, 0.54], [258, 1.06], [258, 1.06], [261, 0.5], [261, 0.5], [277, 0.46], [277, 0.46], [284, 1.56], [284, 1.56], [287, 0.97], [287, 0.97], [293, 0.26], [293, 0.26], [305, 0.83], [305, 0.83], [328, 0.7], [328, 0.7], [338, 0.71], [338, 0.71], [347, 0.97], [347, 0.97], [359, 0.49], [359, 0.49], [373, 0.16], [373, 0.16], [381, -0.23], [381, -0.23], [411, 0.03], [411, 0.03], [420, -0.23], [420, -0.23], [443, 0.2], [443, 0.2], [454, -0.01], [454, -0.01], [464, -0.08], [464, -0.08], [470, 0.08], [470, 0.08], [490, 0.25], [490, 0.25], [499, 0.07], [499, 0.07], [510, 0.27], [510, 0.27], [516, 0.22], [516, 0.22], [522, 0.16], [522, 0.16], [541, 0.61], [541, 0.61], [614, 0.37], [614, 0.37], [643, 0.51], [643, 0.51], [728, -0.03], [728, -0.03], [735, -0.14], [735, -0.14], [867, 0.68], [867, 0.68], [889, 0.61], [889, 0.61], [911, 0.56], [911, 0.56], [917, -0.99], [917, -0.99], [950, 0.15], [950, 0.15], [964, 0.47], [964, 0.47], [975, 0.72], [975, 0.72], [982, 0.65], [982, 0.65], [985, -0.26], [985, -0.26], [994, 0.31], [994, 0.31], [1036, 0.37], [1036, 0.37], [1098, 0.49], [1098, 0.49]]}, {"at": "q = (0, 1/2, 1/2)", "percent_of_zone": 50.0, "modes_as_cm-1_and_gruneisen_parameter": [[74, 3.0], [74, 3.0], [84, -0.5], [84, -0.5], [97, 0.6], [97, 0.6], [112, 1.2], [112, 1.2], [123, 1.2], [123, 1.2], [129, 1.3], [129, 1.3], [131, 0.7], [131, 0.7], [132, 0.6], [132, 0.6], [147, 0.4], [147, 0.4], [160, 0.3], [160, 0.3], [170, 2.51], [170, 2.51], [185, 0.43], [185, 0.43], [191, 0.76], [191, 0.76], [193, 1.83], [193, 1.83], [203, 1.3], [203, 1.3], [215, 0.81], [215, 0.81], [226, 0.71], [226, 0.71], [235, 2.19], [235, 2.19], [243, 0.69], [243, 0.69], [259, 0.72], [259, 0.72], [269, 0.49], [269, 0.49], [275, 0.82], [275, 0.82], [284, 0.25], [284, 0.25], [287, 0.75], [287, 0.75], [300, 0.88], [300, 0.88], [301, 0.7], [301, 0.7], [305, 0.99], [305, 0.99], [314, 0.69], [314, 0.69], [354, 0.19], [354, 0.19], [376, 0.14], [376, 0.14], [377, 0.18], [377, 0.18], [387, 0.55], [387, 0.55], [405, 0.49], [405, 0.49], [409, 0.0], [409, 0.0], [424, 0.28], [424, 0.28], [432, 0.21], [432, 0.21], [455, 0.15], [455, 0.15], [479, -0.15], [479, -0.15], [481, -0.07], [481, -0.07], [485, -0.24], [485, -0.24], [527, 0.11], [527, 0.11], [529, -0.05], [529, -0.05], [539, 0.17], [539, 0.17], [545, 0.1], [545, 0.1], [651, 0.35], [651, 0.35], [654, 0.29], [654, 0.29], [676, 0.39], [676, 0.39], [678, 0.35], [678, 0.35], [882, 0.58], [882, 0.58], [886, 0.56], [886, 0.56], [911, 0.6], [911, 0.6], [915, 0.6], [915, 0.6], [961, 0.39], [961, 0.39], [975, 0.59], [975, 0.59], [985, -0.36], [985, -0.36], [986, -0.14], [986, -0.14], [1012, 0.27], [1012, 0.27], [1016, 0.43], [1016, 0.43], [1034, 0.07], [1034, 0.07], [1047, 0.23], [1047, 0.23]]}]}, "measured": ["Measured: bulk modulus 102 GPa (clinopyroxene P21/c).", "Measured: density 3.819 g/cm³ (primitive clinopyroxene).", "Measured on MnSiO3 (P-1): heat capacity 20.66 cal/(mol K), or 17.29 J/(K·mol of atoms) (298 K, crystalline).", "Measured on MnSiO3 (rhodonite, P-1): heat capacity 86.4 J/(mol K), or 17.3 J/(K·mol of atoms) (298.15 K).", "Measured on MnSiO3 (P-1): heat capacity 86.4 J/(mol K), or 17.3 J/(K·mol of atoms) (298 K).", "Measured: volume 11.39 Å³/atom (diffraction)."], "ground_state": {"method": "r²SCAN+U", "program": "dft", "energy_above_hull_meV_per_atom": 0, "magnetic_order": "antiferromagnetic"}, "notes_on_the_results": {"notes": ["As a check, a set that samples the zone more coarsely (one special wavevector, in a supercell of 80 atoms) gives a mean coefficient of 8.1 × 10⁻⁶/K and a mean Grüneisen parameter of 0.67, both at 300 K. In one direction the two sets' coefficients differ by up to 2.1 × 10⁻⁶/K. Both sets were chosen by the learned potential PET-OMat, which gives 23.3 × 10⁻⁶/K for the mean coefficient at 300 K, on a structure that the potential relaxed and DFT didn't.", "By 1300 K its length in one direction has changed by over 1.7%, beyond which this first-order theory isn't trusted. At face value, and if the crystal stays solid, its mean coefficient is 10.7 × 10⁻⁶/K at 1300 K, which isn't counted as a result.", "In the coarser set of wavevectors, the Grüneisen parameters of the groups of modes differ by up to 0.14, and their mean frequencies by up to 4%.", "Modes with a negative Grüneisen parameter cancel 3% of what the rest adds to the mean coefficient. In the coarser set that share is 3%.", "In so low a symmetry the expansion's principal directions needn't be the cell's axes. That of the lowest coefficient lies at 27° to a, 90° to b and 50° to c, and that of the highest at 63° to a, 90° to b and 40° to c. At the rate that holds at 300 K, β changes by −0.81° for each 1000 K.", "In DFT the crystal has no imaginary mode at the wavevectors that were calculated for these numbers, near the volume that zero-point motion gives it. It is stable throughout the zone in the learned potential PET-OMat, on a structure that the potential relaxed and DFT didn't.", "A separate calculation of its harmonic spectrum, by frozen waves, found no imaginary mode at its own wavevectors."]}, "run_times": {"this_property": ["The learned potential PET-OMat, relaxation, and quasi-harmonic phonons in supercells (40-atom unit cell): 7.5 min on 16 vCPUs (AMD EPYC).", "r²SCAN+U single point, 70 runs (40 atoms, 48 k-points, spin-polarised): 24 to 82 s each on 16 vCPUs, summing to 43 min.", "r²SCAN+U single point, 502 runs (spin-polarised): from 32 s (40 atoms, 48 k-points) to 2.5 min (80 atoms, 3×3×3 k-mesh) on 16 vCPUs, summing to 12 h.", "Together these used 202 vCPU-hours."]}}